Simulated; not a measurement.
{"formula": "Pt6ZnIn", "space_group": "P4/mmm", "property": "optical response and colour of a metal", "method": {"name": "r²SCAN", "program": "dft", "known_error": "In our tests on 21 metals, its reflectance near 633 nm missed the measured one by 4 percentage points in the median, but by 19 to 28 in copper, TiN and AuAl₂, and in an earlier test by 38 in VN."}, "notes": ["The spectrum is that of independent particles, without local fields or spin–orbit coupling. The free electrons' damping isn't calculated, but taken as 0.1 eV. The transitions between bands are smeared by 0.1 eV, and their lifetimes, which would smooth peaks and dips, are left out.", "A reflectance is a flat surface's at normal incidence, and the colour is that of its mirror reflection in daylight. They and ε are means over polarisations. The film is free-standing and has that mean ε, and the sunlight is AM1.5G. The sphere is far smaller than the wavelength, and a value for a range is a mean over photon energy. The dip is the lowest clear local minimum from 390 to 750 nm, and its place is only rough.", "The lowest plasmon is taken as the first energy at which ε₁ rises through zero with an ε₂ under 2, or under 5 if that zero is sharp. The strongest peak of energy loss can lie far higher. Over 8 eV ε₁ often grazes zero, so the plasmon can be many eV wide, and another zero could have counted. Its energy hasn't been tested against measurement."], "structure": {"cell": {"a": 3.96, "c": 7.895}, "sites": [["Pt", "1a", 0, 0, 0], ["Pt", "1b", 0, 0, 0.5], ["Pt", "4i", 0, 0.5, 0.2402], ["Zn", "1c", 0.5, 0.5, 0], ["In", "1d", 0.5, 0.5, 0.5]], "relaxed_in": "r²SCAN", "starting_structure": "a calculated one from the Alexandria database"}, "values": {"unscreened_plasma_energy_of_free_electrons_eV": 5.58, "least_unscreened_plasma_energy_over_polarisations_eV": 5.43, "polarisation_of_plasmon_and_onset": "none, as they are those of the mean ε", "lowest_plasmon_eV": 23.25, "interband_onset_eV": null, "reflectance_percent": {"450 nm": 60, "550 nm": 70, "633 nm": 61, "650 nm": 60}, "permittivity_at_633_nm": {"ε1": 3.9, "ε2": 35}, "dip_in_reflectance": {"wavelength_nm": 700, "reflectance_percent": 57}, "interband_ε2": {"0.5 eV": 29, "0.75 eV": 30, "1 eV": 31, "1.25 eV": 29, "1.5 eV": 29, "2 eV": 37, "3 eV": 14, "5 eV": 6.1}, "colour_CIELAB": {"L*": 86, "a*": -7, "b*": 6, "C*": 9}, "sunlight_absorbed_by_an_opaque_piece_percent": 35, "daylight_through_a_10_nm_film_percent": 13, "width_of_hyperbolic_range_eV": 0.0, "absorption_of_a_small_sphere_in_water_um2_per_um3": {"400 to 700 nm": 13, "700 to 1350 nm": 4.7}, "mean_interband_ε2_from_800_to_2500_nm": 29}, "ground_state": {"method": "r²SCAN", "program": "dft", "energy_above_hull_meV_per_atom": 6, "magnetic_order": "none"}, "notes_on_the_results": {"notes": ["The free electrons' plasma energy is 5.58 eV (5.7 across c and 5.4 along c). The mean ε₁ first rises through zero at 1.40 eV, but with an ε₂ of 28 that is too damped to count as a plasmon. The lowest zero that is sharp, or has little loss, is the plasmon at 23.25 eV.", "Up to 8 eV, the mean ε₂ of the transitions between bands has local peaks of 39 at 2.1 eV and 7.1 at 5.4 eV. It is already over 1 at 0.3 eV, the lowest energy that is looked at, so no onset is given. A clear window, in which it stays under 1 just above the plasmon, is looked for only where the plasmon lies under 5 eV.", "Between 0.5 and 5 eV, a small sphere of it in water absorbs with its most prominent peak at 4.73 eV, where its cross-section for each volume is 80 μm² per μm³ and ε is −1.5 + 5.6i. The sphere's plasmon needs ε₁ near −3.5 and a small ε₂.", "From 5.20 eV to 5.28 eV, ε₁ is negative for one polarisation and positive for another. But to count as hyperbolic it has to be larger in size than ε₂ in both, and no such range is 0.05 eV wide. Within that stretch it comes nearest at 5.23 eV, where ε is 0.15 + 6.9i across c and −0.14 + 7.1i along c."]}, "run_times": {"this_property": ["r²SCAN single point with independent-particle optics (8 atoms, 486 k-points, 136 bands, k·p interpolation between the k-points): 1.9 min on 4 vCPUs (AMD EPYC)."]}}